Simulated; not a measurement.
{"formula": "ScNiRuP2", "space_group": "I-4m2", "property": "orbital make-up of the electronic states", "method": {"name": "r²SCAN, with Löwdin's projections of the states", "program": "our DFT code", "known_error": "In our tests on 61 crystals, our DFT code and VASP agreed within 0.05 eV on a centre and 1 point on a share nine times in ten, but another choice of orbitals often changes a share by 10 to 60% of itself, and typically moves a centre by 0.1 eV, or by 0.3 for an early metal's d and 0.7 for a metal's p."}, "notes": ["Our DFT code projects the states on free atoms' orbitals, made orthogonal by Löwdin's method, and our own script averages over energy, so counts and shares are approximate.", "A shell's centre is the mean energy of the middle 80% of its filled states, over all its element's atoms, and its marks are the means around their 10% and 90% points. Its count includes its share of the bonds, so a formally empty shell has one too.", "Energies are from the Fermi level, and states are counted down to −12 eV, or −17 for Sc 3d and P 3p. A shell may have gaps between its marks, so its centre is a mean and needn't be a level. Weight in a distant band can pull a mark far out, and the centre too.", "Densities of states are of both spins, and are converged to about 5%, except beside narrow peaks and in dips. Those at the Fermi level are averaged over about 0.1 eV, so beside a steep edge they take in its tail.", "The rest of the states lies in shells that aren't named, such as most elements' outer s, or in no orbital, as between the atoms. Most metals' empty p shells aren't projected on, so their neighbours' counts and shares take in part of that weight.", "The d shell of Sc is wide enough to take in part of the neighbours' states, so its weight in the filled states and at the Fermi level can be too high."], "caution": "The crystal's structure or ground state is in some doubt; see the notes after the results.", "structure": {"cell": {"a": 3.774, "c": 9.636}, "sites": [["Sc", "2a", 0, 0, 0], ["Ni", "2c", 0, 0.5, 0.25], ["Ru", "2d", 0, 0.5, 0.75], ["P", "4e", 0, 0, 0.3865]], "relaxed_in": "r²SCAN", "starting_structure": "a calculated one from the Open Quantum Materials Database"}, "values": {"filled_shells": {"Sc 3d": {"electrons_per_atom": 2.0, "centre_eV": -2.78, "lower_mark_eV": -8.3, "upper_mark_eV": -0.4}, "Ni 3d": {"electrons_per_atom": 8.9, "centre_eV": -2.81, "lower_mark_eV": -4.8, "upper_mark_eV": -1.3}, "Ru 4d": {"electrons_per_atom": 7.6, "centre_eV": -3.44, "lower_mark_eV": -6.7, "upper_mark_eV": -1.0}, "P 3p": {"electrons_per_atom": 3.6, "centre_eV": -5.81, "lower_mark_eV": -8.6, "upper_mark_eV": -2.5}}, "states_at_the_fermi_level_per_eV_per_atom": 0.59, "mean_states_per_eV_per_atom_in_ranges_from_the_fermi_level": {"−1.5 to 0 eV": 0.5, "−0.3 to 0 eV": 0.5, "0 to 0.3 eV": 0.59, "0 to 1.5 eV": 0.44}, "shares_at_the_fermi_level_percent": {"Ru 4d": 30, "Ni 3d": 26, "Sc 3d": 21, "P 3p": 15, "the rest": 8}, "states_at_the_fermi_level_per_eV_per_atom_of_its_element": {"Sc 3d": 0.62, "Ni 3d": 0.75, "Ru 4d": 0.88, "P 3p": 0.22}}, "ground_state": {"method": "r²SCAN", "program": "our DFT code", "energy_above_hull_meV_per_atom": 90, "magnetic_order": "ferromagnetic", "kind_of_order_is_decided_in_this_method": false}, "notes_on_the_results": {"notes": ["Within 1.5 eV of the Fermi level the density of states, per eV and atom and averaged over about 0.1 eV, is highest (0.72) at the lower end of that range. Within 1.5 eV of the Fermi level it is lowest (0.26) at +1.40 eV.", "The remaining notes are on the crystal's structure and ground state.", "The magnetic order is undecided, since the lowest states are too close to rank with confidence. DFT often gives a metal weak moments that the real one lacks, so this one's may not be real."]}, "run_times": {"this_property": ["Our DFT code, r²SCAN single point with density of states, 2 runs (5 atoms, 19×19×19 k-mesh for the density of states, spin-polarised): 36 s (10×10×10 k-mesh) and 61 s (15×15×15 k-mesh) on 16 vCPUs (AMD EPYC)."]}}